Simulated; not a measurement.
{"material": "amorphous SiO₂/largely crystalline HfO₂ with an oxide layer of 50% Sr and 50% V", "family": "dipole layers between amorphous silica and largely crystalline hafnia", "design": {"dopant": "V", "codopant": "Sr", "share": 50}, "added_cations_1e14_per_cm2": {"Sr": 3.63, "V": 3.63}, "method": "Learned potentials made this structure. NEP89 quenched the two films, and PET-MAD relaxed them, and then, with every mass set to 25 u, melted the middle of the stack at 5000 K, held it at 3200 K for 4.5 ps, cooled it to 1400 K in 9 ps and then to 100 K, and relaxed it. r²SCAN at 500 eV (PAW, Γ point, dipole correction) then relaxed it for up to 12 steps, towards 0.12 eV/Å. Atoms tagged 0 stayed where the potentials put them, and those tagged 2 moved as one body. The undoped stacks' and crystalline oxides' values were calculated beforehand in the DFT code, with the same PAW files. A threshold shift is the vacuum step of a blank, which is the same stack with a layer of HfO₂, less this stack's.", "check_against_measurements": "This method missed its check: for six elements, differences between mean shifts were 0.32 V off, where 0.25 was allowed and predicting no change gives 0.44. That supports a large change's direction, and not its size. The other quantities are unchecked. Measured with Sr alone, in other stacks: the most negative of five caps of unknown dose (Kirsch et al., Applied Physics Letters, 2008), whose shifts were 0.25 to 0.6 V in size (Sivasubramani et al., VLSI Symposium 2007). No measured shift was compared for V.", "limits": "There is no silicon channel, gate metal or fixed charge, and the layer was put at the interface by hand. The potentials have no explicit long-range electrostatics. PET-MAD's energies favour large dipoles more than r²SCAN's do, so it probably exaggerates differences between layers. The slab's free faces can set its gap. The melt's height is fixed by an assumed volume for each oxide, which the added thickness mostly repeats.", "note": "This is one small glass. Its step scatters from glass to glass by 0.6 to 1.2 V, depending on the layer, so only the mean of many is a prediction. A state's shares are as the DFT code divides it among the atoms, and another division would give other shares.", "zero_of_the_shifts": "The blank only adds HfO₂ to HfO₂, which should shift nothing, yet its vacuum step lies 0.26 ± 0.05 V from that of the stack with no layer, for an unknown cause. So the zero of these shifts is unsure by about that much, and those from the blank were mostly more negative than the measured ones.", "threshold_shift_of_all_cells_V": {"mean": -0.648, "standard_error": 0.08, "cells": 126, "mean_from_the_stack_with_no_layer": -0.387}, "r2SCAN": {"vacuum_step_hafnia_less_silica_eV": -0.939, "slab_gap_eV": 1.903, "highest_filled_state_shares": {"O": 0.94, "Si": 0.0, "Hf": 0.04, "Sr": 0.02, "V": 0.0}, "lowest_empty_state_shares": {"O": 0.22, "Si": 0.0, "Hf": 0.03, "Sr": 0.0, "V": 0.75}, "threshold_shift_V": -1.06, "largest_force_left_eV_per_angstrom": 0.154, "dopants": {"Sr": {"effective_coordination_number": 4.63, "oxygen_bond_angstrom": 2.508, "share_of_its_oxygens_on_Si": 0.06, "share_of_its_oxygens_on_Hf": 0.69}, "V": {"effective_coordination_number": 4.02, "oxygen_bond_angstrom": 1.747, "share_of_its_oxygens_on_Si": 0.11, "share_of_its_oxygens_on_Hf": 0.67}}, "Si_O_Si_bridges": 46, "oxygens_on_one_Si": 4, "O_O_bonds": 0}, "HSE06_on_that_structure": {"vacuum_step_hafnia_less_silica_eV": -1.017, "slab_gap_eV": 3.093}, "structure_from_the_learned_potentials": {"cell_angstrom": [10.5, 10.5, 29.0], "elements": "O O O O Si O O Si O O O Si O O Si O O Si O O O O O O O O O O Si O Si O Si O O Si O Si O O O O Si O Si O O Si O O Si Si Si O O Si O O O O O Si Si O Si Si O Si Si Si O O O O O O O O O O O Hf Hf O Hf Hf O O O O O O O O O O O O O Hf O Hf O Hf O O O Hf O O O O Hf O O O O O Hf O Hf O Hf Hf Hf Hf Hf Hf Hf Hf O O O Hf Hf O O Hf O O O Hf O Hf O O O Sr O Sr O O V O Sr O O V O O O V V O O Sr", "tags": "1011110101001111001100110100100110001000100101010101011100000001010010011121111122212121112221212222221212111222111122121121111121221222222211121111111111111111111111", "positions_angstrom": [[0.882, 1.646, 9.85], [8.316, 8.392, 5.187], [6.165, 3.037, 10.001], [6.274, 0.486, 10.076], [3.823, 2.343, 11.325], [8.399, 5.667, 12.457], [6.318, 6.711, 5.008], [6.386, 1.791, 11.038], [1.421, 1.264, 5.262], [10.25, 1.951, 12.352], [6.534, 1.057, 5.687], [5.37, 5.598, 5.7], [4.068, 9.505, 9.907], [4.452, 5.082, 9.204], [8.662, 8.914, 11.252], [8.604, 1.312, 14.359], [9.181, 1.003, 5.328], [1.27, 0.757, 8.559], [8.685, 10.297, 12.113], [8.971, 4.016, 10.083], [0.269, 9.429, 5.463], [5.67, 9.144, 5.495], [7.404, 8.041, 11.814], [3.112, 7.404, 8.785], [2.613, 5.385, 7.303], [6.577, 5.41, 10.748], [7.86, 4.992, 7.865], [8.038, 2.604, 7.045], [5.376, 4.424, 10.33], [3.978, 0.631, 5.463], [2.709, 4.539, 5.919], [8.977, 6.304, 9.739], [2.683, 8.679, 9.711], [3.137, 3.019, 6.216], [5.168, 0.045, 7.76], [8.206, 8.943, 8.087], [1.543, 9.694, 9.104], [0.126, 0.5, 5.846], [1.202, 4.577, 5.327], [2.591, 0.856, 7.632], [5.102, 1.647, 12.062], [9.595, 8.329, 7.509], [6.825, 8.054, 5.77], [4.214, 3.937, 11.389], [2.78, 1.459, 6.131], [3.874, 1.595, 9.833], [8.992, 4.563, 5.525], [8.228, 5.353, 10.882], [10.44, 6.802, 5.534], [7.661, 2.105, 11.952], [10.389, 5.257, 6.008], [1.061, 8.778, 12.162], [3.793, 6.082, 8.144], [10.106, 8.269, 11.588], [2.342, 2.226, 11.947], [8.805, 1.278, 12.748], [3.939, 5.173, 5.031], [8.042, 10.459, 7.522], [7.034, 8.044, 7.399], [0.086, 0.824, 7.458], [4.993, 6.322, 7.101], [9.786, 8.22, 5.893], [7.77, 4.099, 6.515], [8.35, 9.099, 9.678], [9.235, 4.966, 8.734], [4.822, 0.303, 9.332], [6.305, 4.276, 5.856], [5.329, 0.082, 6.138], [1.014, 1.414, 11.479], [7.97, 1.132, 6.41], [10.423, 5.112, 7.642], [2.183, 8.118, 11.155], [4.764, 8.838, 18.331], [4.789, 5.206, 18.272], [5.764, 7.042, 23.937], [9.941, 7.094, 20.342], [3.834, 1.693, 14.4], [4.763, 1.778, 18.366], [3.408, 3.208, 16.503], [1.972, 7.05, 20.032], [8.526, 1.79, 22.175], [1.806, 8.787, 23.564], [4.393, 0.038, 22.464], [10.229, 2.137, 18.224], [9.64, 3.54, 22.464], [0.912, 8.778, 19.846], [5.805, 5.285, 21.981], [1.984, 3.534, 20.149], [7.23, 6.905, 19.972], [7.229, 3.603, 20.021], [8.206, 7.036, 23.99], [2.954, 0.038, 23.988], [3.278, 5.288, 22.176], [7.26, 5.406, 15.018], [0.513, 7.04, 23.936], [7.475, 5.266, 17.905], [5.764, 3.538, 23.939], [0.556, 8.786, 21.979], [2.954, 3.538, 23.992], [1.806, 5.288, 23.564], [8.205, 0.037, 23.988], [7.058, 8.787, 23.565], [9.95, 5.23, 18.568], [1.807, 1.786, 23.564], [2.256, 5.24, 18.286], [0.555, 5.288, 21.977], [8.866, 0.121, 17.009], [0.84, 1.81, 19.872], [4.762, 0.025, 20.309], [3.277, 1.789, 22.175], [8.528, 8.787, 22.175], [8.526, 5.289, 22.174], [0.953, 5.289, 19.904], [9.919, 3.436, 20.391], [7.285, 0.021, 19.781], [4.698, 3.534, 20.312], [8.205, 3.539, 23.991], [5.804, 1.78, 21.982], [7.414, 1.601, 16.039], [0.554, 1.779, 21.98], [3.436, 3.541, 18.619], [4.703, 7.027, 20.248], [7.057, 1.786, 23.566], [6.036, 8.741, 19.833], [3.437, 7.048, 18.357], [6.001, 5.263, 19.86], [8.802, 6.955, 18.679], [8.805, 3.474, 18.665], [4.392, 3.539, 22.468], [6.132, 1.803, 19.789], [2.954, 7.038, 23.989], [5.805, 8.786, 21.981], [1.958, 0.022, 20.136], [9.643, 0.039, 22.462], [7.057, 5.288, 23.566], [3.277, 8.788, 22.174], [0.514, 3.54, 23.933], [4.392, 7.04, 22.465], [5.764, 0.039, 23.937], [0.513, 0.038, 23.936], [5.897, 0.394, 15.847], [3.426, 0.025, 18.615], [1.257, 8.544, 13.728], [9.643, 7.039, 22.462], [5.718, 7.055, 13.744], [9.218, 6.63, 16.503], [2.218, 8.823, 18.241], [10.131, 8.652, 15.463], [9.983, 8.678, 18.321], [4.818, 5.132, 15.548], [3.711, 7.068, 16.423], [2.239, 1.789, 18.382], [4.42, 1.733, 15.877], [9.854, 0.01, 20.051], [1.129, 2.26, 16.266], [5.949, 2.902, 15.786], [8.184, 7.957, 14.312], [8.679, 10.064, 18.593], [1.196, 10.38, 11.845], [8.973, 3.632, 16.366], [7.57, 8.672, 18.296], [8.261, 5.224, 16.302], [7.335, 7.027, 13.265], [7.454, 2.003, 18.092], [3.361, 0.369, 16.534], [4.357, 8.942, 15.145]]}, "structure_after_r2SCAN": {"cell_angstrom": [10.5, 10.5, 29.0], "elements": "O O O O Si O O Si O O O Si O O Si O O Si O O O O O O O O O O Si O Si O Si O O Si O Si O O O O Si O Si O O Si O O Si Si Si O O Si O O O O O Si Si O Si Si O Si Si Si O O O O O O O O O O O Hf Hf O Hf Hf O O O O O O O O O O O O O Hf O Hf O Hf O O O Hf O O O O Hf O O O O O Hf O Hf O Hf Hf Hf Hf Hf Hf Hf Hf O O O Hf Hf O O Hf O O O Hf O Hf O O O Sr O Sr O O V O Sr O O V O O O V V O O Sr", "tags": "1011110101001111001100110100100110001000100101010101011100000001010010011121111122212121112221212222221212111222111122121121111121221222222211121111111111111111111111", "positions_angstrom": [[0.951, 1.643, 9.864], [8.316, 8.392, 5.187], [6.215, 3.085, 9.978], [6.31, 0.521, 10.072], [3.899, 2.373, 11.292], [8.588, 5.54, 12.43], [6.318, 6.711, 5.008], [6.471, 1.839, 11.011], [1.421, 1.264, 5.262], [10.356, 1.958, 12.332], [6.534, 1.057, 5.687], [5.37, 5.598, 5.7], [4.089, 9.533, 9.902], [4.499, 5.154, 9.24], [8.743, 8.826, 11.188], [8.767, 0.657, 14.038], [9.181, 1.003, 5.328], [1.27, 0.757, 8.559], [8.89, 10.391, 11.543], [9.002, 3.945, 10.027], [0.269, 9.429, 5.463], [5.67, 9.144, 5.495], [7.544, 8.042, 11.935], [3.132, 7.438, 8.722], [2.613, 5.385, 7.303], [6.673, 5.406, 10.797], [7.86, 4.992, 7.865], [8.038, 2.604, 7.045], [5.438, 4.473, 10.338], [3.978, 0.631, 5.463], [2.709, 4.539, 5.919], [9.051, 6.258, 9.768], [2.72, 8.696, 9.662], [3.137, 3.019, 6.216], [5.168, 0.045, 7.76], [8.206, 8.943, 8.087], [1.546, 9.698, 9.108], [0.126, 0.5, 5.846], [1.202, 4.577, 5.327], [2.591, 0.856, 7.632], [5.202, 1.771, 12.051], [9.595, 8.329, 7.509], [6.825, 8.054, 5.77], [4.258, 3.98, 11.386], [2.78, 1.459, 6.131], [3.929, 1.623, 9.817], [8.992, 4.563, 5.525], [8.329, 5.256, 10.877], [10.44, 6.802, 5.534], [7.756, 2.094, 11.931], [10.389, 5.257, 6.008], [1.159, 8.741, 12.122], [3.793, 6.082, 8.144], [10.184, 8.216, 11.639], [2.438, 2.217, 11.95], [8.934, 1.151, 12.525], [3.939, 5.173, 5.031], [8.042, 10.459, 7.522], [7.034, 8.044, 7.399], [0.086, 0.824, 7.458], [4.993, 6.322, 7.101], [9.786, 8.22, 5.893], [7.77, 4.099, 6.515], [8.292, 8.883, 9.652], [9.235, 4.966, 8.734], [4.862, 0.32, 9.329], [6.305, 4.276, 5.856], [5.329, 0.082, 6.138], [1.115, 1.396, 11.479], [7.97, 1.132, 6.41], [10.423, 5.112, 7.642], [2.252, 8.094, 11.095], [4.739, 7.739, 17.696], [4.762, 4.169, 17.602], [5.827, 5.965, 23.298], [10.007, 6.023, 19.726], [3.83, 0.416, 13.76], [4.765, 0.721, 17.736], [3.373, 2.107, 15.825], [2.017, 5.984, 19.349], [8.59, 0.714, 21.536], [1.87, 7.711, 22.925], [4.456, -1.038, 21.825], [10.234, 1.111, 17.562], [9.703, 2.464, 21.825], [0.948, 7.709, 19.213], [5.868, 4.209, 21.342], [2.022, 2.47, 19.505], [7.256, 5.863, 19.449], [7.262, 2.576, 19.426], [8.269, 5.96, 23.351], [3.017, -1.038, 23.349], [3.34, 4.212, 21.537], [7.055, 4.619, 14.53], [0.576, 5.964, 23.297], [7.409, 4.329, 17.389], [5.827, 2.461, 23.3], [0.619, 7.71, 21.34], [3.017, 2.461, 23.352], [1.869, 4.211, 22.924], [8.268, -1.039, 23.349], [7.122, 7.711, 22.926], [9.938, 4.186, 17.957], [1.87, 0.71, 22.925], [2.229, 4.152, 17.619], [0.618, 4.212, 21.338], [8.836, -0.913, 16.482], [0.853, 0.759, 19.222], [4.8, -1.046, 19.667], [3.34, 0.713, 21.536], [8.592, 7.711, 21.536], [8.589, 4.213, 21.535], [0.974, 4.217, 19.253], [9.969, 2.371, 19.754], [7.305, -1.011, 19.159], [4.728, 2.48, 19.647], [8.268, 2.463, 23.352], [5.868, 0.704, 21.343], [7.362, 0.68, 15.531], [0.617, 0.703, 21.341], [3.43, 2.474, 17.949], [4.733, 5.955, 19.611], [7.12, 0.71, 22.927], [6.028, 7.657, 19.2], [3.416, 5.969, 17.679], [6.014, 4.223, 19.206], [8.79, 5.907, 18.128], [8.824, 2.448, 18.053], [4.454, 2.463, 21.829], [6.123, 0.793, 19.172], [3.017, 5.961, 23.35], [5.868, 7.71, 21.342], [1.983, -1.049, 19.514], [9.706, -1.037, 21.823], [7.12, 4.212, 22.927], [3.34, 7.712, 21.535], [0.577, 2.464, 23.294], [4.455, 5.964, 21.826], [5.827, -1.037, 23.298], [0.576, -1.038, 23.297], [5.875, -0.586, 15.281], [3.44, -1.04, 18.008], [1.462, 8.393, 13.652], [9.706, 5.962, 21.823], [5.676, 6.566, 13.358], [9.198, 5.585, 15.935], [2.179, 7.792, 17.56], [10.255, 7.646, 15.216], [9.979, 7.612, 17.727], [4.655, 4.084, 14.852], [3.506, 5.992, 15.737], [2.246, 0.714, 17.766], [4.435, 0.637, 15.229], [9.884, -1.053, 19.431], [1.22, 0.911, 15.572], [5.887, 1.909, 15.142], [7.958, 7.456, 14.473], [8.661, 9.01, 18.046], [1.278, 10.361, 11.894], [8.713, 2.676, 15.808], [7.568, 7.601, 17.723], [8.103, 4.294, 15.747], [7.317, 6.747, 13.158], [7.417, 1.008, 17.52], [3.316, -0.656, 15.966], [3.955, 8.009, 14.504]]}, "run_times": ["melt and quench of 2 cells with the learned potential PET-MAD, 64 runs (166 atoms): 2,007 to 5,670 s each on 4 vCPUs (AMD EPYC, Intel Xeon).", "r²SCAN relaxation, 128 runs (166 atoms): 115 to 1,144 s each on 16 vCPUs (AMD EPYC, Intel Xeon).", "HSE06 single point, 4 runs (166 atoms): 723 to 1,045 s each on 16 vCPUs (AMD EPYC, Intel Xeon)."]}